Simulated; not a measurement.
{"formula": "CsNp2F8", "space_group": "C2/m", "property": "magnetic ground state among collinear orders", "method": {"name": "r²SCAN+U (U = 1 eV on Np)", "program": "dft", "known_error": "Our tests don't give its error for the magnetic order of a compound of Np or Pu, and it can choose the wrong order, or give one to a crystal that really has none."}, "notes": ["The moments are spins alone, and a site's is that within a sphere whose radius is about 0.4 of its atom's shortest bond.", "The values with spin–orbit coupling rest on a further run, with no atom moved and the spins started along c. All the others leave it out. A small change in an actinide's spin doesn't show that the coupling matters little.", "The polarisation is averaged over about 0.1 eV.", "The moments on neptunium are the spins alone, without the orbital moment, which opposes the spin and is usually as large or larger. The real moments on neptunium, and their order, may be quite different, or they may vanish."], "caution": "Some of these results are doubtful; see the notes after them.", "structure": {"cell": {"a": 7.266, "b": 11.243, "c": 4.523, "beta": 98.07}, "sites": [["Cs", "2a", 0, 0, 0], ["Np", "4h", 0, 0.3242, 0.5], ["F", "4g", 0, 0.2751, 0], ["F", "4i", 0.4064, 0, 0.2458], ["F", "8j", 0.1894, 0.1508, 0.5647]], "relaxed_in": "r²SCAN+U (U = 1 eV on Np)", "starting_structure": "a calculated one from the Alexandria database"}, "values": {"magnetic_order": "ferromagnetic", "kind_of_order_is_decided_in_this_method": false, "net_moment_μB_per_formula_unit": 7.0, "magnetisation_T": 0.45, "site_moments_μB": {"Np": 3.08}, "spin_polarisation_at_fermi_level_percent": 100, "whole_band_gap_of_the_insulating_spin_eV": 6.73, "with_spin_orbit": {"sizes_of_spin_moments_μB": {"Np": 2.95}, "net_spin_moment_μB_per_formula_unit": 6.74}, "without_it_on_the_same_k_points": {"sizes_of_spin_moments_μB": {"Np": 3.08}, "net_spin_moment_μB_per_formula_unit": 7.0}, "list_of_orders": [{"order": "parallel spins", "energy_meV_per_magnetic_atom": 0}, {"order": "spins opposed in none of the Np–Np pairs at 3.95 Å, half at 4.00 Å and none at 4.52 Å", "energy_meV_per_magnetic_atom": 0.9}, {"order": "spins opposed in none of the Np–Np pairs at 3.95 Å, none at 4.00 Å and all at 4.52 Å", "energy_meV_per_magnetic_atom": 1.7}, {"order": "spins opposed in none of the Np–Np pairs at 3.95 Å, half at 4.00 Å and all at 4.52 Å", "energy_meV_per_magnetic_atom": 2.7}]}, "ground_state": {"method": "r²SCAN+U", "program": "dft", "energy_above_hull_meV_per_atom": 12}, "notes_on_the_results": {"notes": ["By their coarse meshes of k-points, the list's energies can be several meV off.", "The magnetic order is undecided, since the lowest states are too close to rank with confidence. One of them has opposed spins and no net moment, and the values are for another. The pairs that F bridges at over 140° are Np–F–Np at 4.52 Å (153°).", "This is the lowest state found from 17 collinear starts. The list's distances and energies, per Np, are from rougher runs with fewer k-points, on the structure relaxed from parallel spins. With the full k-points, and relaxed only where that promised a gain, the best other state lies 1.0 meV per Np higher. The list leaves out further states, from +2.7 up.", "An order of the f orbitals strains the crystal by up to 0.2% and shifts atoms by up to 0.02 Å, which is averaged out in the structure that is given.", "The electrons with a U may settle in several states, and this is the lowest that a search found in this cell. The orbitals with a U have less symmetry than the starting structure, and the atoms were free to follow. A run that starts from free atoms' orbitals, with high parallel spins, ends instead in another metallic state. That lies 5 meV per atom above the lowest state that a search of the orbitals finds, with both on a starting guess that a learned potential had relaxed and DFT hadn't.", "The ground state's Fermi level lies about 0.1 eV above a gap of about 0.9 eV, with 1 electron between them for every 11 atoms, and about 0.1 eV below a gap of about 1.5 eV, with 1 hole between them for every 11 atoms. It is a half-metal, with its gap in the minority spin.", "The crystal comes out as a metal with its U, which suits insulators: a U favours moments, and an order of charges or orbitals that would open a gap can be missed."]}}